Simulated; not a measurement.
{"formula": "KBiHgS3", "space_group": "P2_1/m", "property": "refractive index and optical absorption", "method": {"name": "r²SCAN with spin–orbit coupling, by independent particles, with the shift that would give HSE06's gap without the coupling, and without excitons, local fields or phonons", "program": "dft", "known_error": "In our tests it missed 15 measured gaps of compounds of Tl, Pb or Bi by 0.4 eV on average, mostly too low, and eight refractive indices were 4% too high."}, "notes": ["Each transition is smeared by 0.1 eV, which limits how well an onset is placed.", "The remaining notes are on the crystal's structure and ground state.", "Without spin–orbit coupling, the gap in r²SCAN+rVV10 of a compound of Pb, Bi or Po can be far wider than the real one, as it is in PbTe and Bi₂Te₃.", "With spin–orbit coupling a gap in r²SCAN+rVV10 is usually too narrow, so it needn't be nearer the real one than the gap without."], "caution": "Some of these results are doubtful; see the notes after them.", "values": {"refractive_index_at_long_wavelengths": 2.62, "electronic_permittivity": 6.86, "refractive_index_at_589_nm": 3.04, "refractive_index_at_589_nm_by_polarisation": {"at 18° from c": 2.74, "at 29° from a": 3.0, "along b": 3.35}, "birefringence_at_long_wavelengths": 0.332, "birefringence_at_589_nm": 0.603, "abbe_number": null, "onset_of_direct_absorption_at_1_per_μm_eV": 1.97, "onset_above_band_gap_eV": 0.13, "onset_of_direct_absorption_at_10_per_μm_eV": 2.55, "direct_absorption_at_589_nm_per_μm": 2.5, "efficiency_of_an_ideal_solar_cell_0.5_μm_thick_by_direct_absorption_percent": 21.9}, "structure": {"cell": {"a": 8.693, "b": 4.138, "c": 9.576, "beta": 100.64}, "sites": [["K", "2e", 0.174, 0.25, 0.2254], ["Bi", "2e", 0.6556, 0.25, 0.133], ["Hg", "2e", 0.116, 0.25, 0.6087], ["S", "2e", 0.1275, 0.25, 0.8761], ["S", "2e", 0.5753, 0.25, 0.8607], ["S", "2e", 0.7898, 0.25, 0.5022]], "relaxed_in": "r²SCAN+rVV10", "starting_structure": "a calculated one from the Alexandria database"}, "ground_state": {"method": "r²SCAN+rVV10", "program": "dft", "energy_above_hull_meV_per_atom": 67, "magnetic_order": "none"}, "notes_on_the_results": {"notes": ["Every transition is moved up by 0.43 eV, which without the coupling would make the least direct gap 2.49 eV, as in HSE06. The coupling narrows r²SCAN's least direct gap by 0.61 eV, to 1.45 eV, which the shift makes 1.88 eV. It narrows r²SCAN's band gap by 0.62 eV, and the same change turns the 2.46 eV in HSE06 into 1.84 eV.", "The absorption at 589 nm is rough: near that height above the edge, a sum on this k-mesh without the coupling is up to 20% off the converged absorption. The absorption that is given below without the coupling is the converged one.", "Some polarisation reaches 1 per μm at 1.90 eV, and at 2.17 eV all of them do, a spread of 0.27 eV. The first polarisation lies along b and the last at 14° from c, 90° apart.", "Up to 9 eV, the mean ε₂, smoothed by 0.1 eV, has peaks of 8.6 at 3.8 eV and 6.8 at 6.4 eV.", "Light of 589 nm lies above the direct gap, so the index there is the real part of a complex one, which we haven't tested and which can change fast with the wavelength. The mean index rises by 0.3180 from 656 to 486 nm, for an Abbe number of 6.4, which doesn't count, since the crystal absorbs at or near those wavelengths.", "Sunlight (AM1.5G) offers 18.5 mA/cm² above the band gap of 1.84 eV, of which a film 500 nm thick on a mirror, with no reflection at its front, absorbs 15.5. With only the radiative loss of a perfect absorber with that gap, a film's efficiency would be 21.9%.", "Without the coupling, by the same functional and shift, absorption would reach 1 per μm at 2.51 eV, which is 0.05 eV above its band gap of 2.46 eV; the spread between polarisations would be 0.30 eV; the index at 589 nm would be 2.82; a film's efficiency would be 11.6%."]}, "run_times": {"this_property": ["r²SCAN single point, 2 runs (12 atoms): 11 s (30 k-points) and 24 s (120 k-points) on 4 vCPUs (Intel Xeon).", "r²SCAN single point with band energies (12 atoms, 30 k-points, bands at 85 k-points): 11 s on 16 vCPUs (Intel Xeon).", "r²SCAN single point with band energies (12 atoms, 30 k-points, bands at 39 k-points): 28 s on 4 vCPUs (Intel Xeon).", "HSE06 single point with band energies (12 atoms, 30 k-points, bands at 5 k-points): 29 s on 16 vCPUs (Intel Xeon).", "r²SCAN+SOC single point with band energies (12 atoms, 30 k-points, with a search for the band edges over many further k-points): 14 s on 16 vCPUs (Intel Xeon).", "r²SCAN+SOC single point with independent-particle optics (12 atoms, 36 k-points, 972-point k-mesh for the optics, 246 bands): 7.0 min on 16 vCPUs (Intel Xeon).", "r²SCAN single point with independent-particle optics (12 atoms, 36 k-points, 972-point k-mesh for the optics, 123 bands): 48 s on 16 vCPUs (AMD EPYC).", "r²SCAN single point with independent-particle optics (12 atoms, 48 k-points, 123 bands, k·p interpolation between the k-points): 96 s on 4 vCPUs (Intel Xeon).", "Together these used 2.5 vCPU-hours."]}}